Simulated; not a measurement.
{"material": "amorphous SiO₂/largely crystalline HfO₂ with an oxide layer of 50% C and 50% Ta", "family": "dipole layers between amorphous silica and largely crystalline hafnia", "design": {"dopant": "Ta", "codopant": "C", "share": 50}, "added_cations_1e14_per_cm2": {"C": 3.63, "Ta": 3.63}, "method": "Learned potentials made this structure. NEP89 quenched the two films, and PET-MAD relaxed them, and then, with every mass set to 25 u, melted the middle of the stack at 5000 K, held it at 3200 K for 4.5 ps, cooled it to 1400 K in 9 ps and then to 100 K, and relaxed it. r²SCAN at 500 eV (PAW, Γ point, dipole correction) then relaxed it for up to 12 steps, towards 0.12 eV/Å. Atoms tagged 0 stayed where the potentials put them, and those tagged 2 moved as one body. The undoped stacks' and crystalline oxides' values were calculated beforehand in the DFT code, with the same PAW files. A threshold shift is the vacuum step of a blank, which is the same stack with a layer of HfO₂, less this stack's. In trials with C alone, no chain of bonds joined the silica to the hafnia in 12 of 16 cells. The shift of such a cell is that of two separate faces with the oxide between them, and not of a bonded gate stack. About half of the carbon was free CO₂.", "check_against_measurements": "This method missed its check: for six elements, differences between mean shifts were 0.32 V off, where 0.25 was allowed and predicting no change gives 0.44. That supports a large change's direction, and not its size. The other quantities are unchecked.", "limits": "There is no silicon channel, gate metal or fixed charge, and the layer was put at the interface by hand. The potentials have no explicit long-range electrostatics. PET-MAD's energies favour large dipoles more than r²SCAN's do, so it probably exaggerates differences between layers. The slab's free faces can set its gap. The melt's height is fixed by an assumed volume for each oxide, which the added thickness mostly repeats.", "note": "This is one small glass. Its step scatters from glass to glass by 0.6 to 1.2 V, depending on the layer, so only the mean of many is a prediction. A state's shares are as the DFT code divides it among the atoms, and another division would give other shares.", "zero_of_the_shifts": "The blank only adds HfO₂ to HfO₂, which should shift nothing, yet its vacuum step lies 0.26 ± 0.05 V from that of the stack with no layer, for an unknown cause. So the zero of these shifts is unsure by about that much, and those from the blank were mostly more negative than the measured ones.", "threshold_shift_of_all_cells_V": {"mean": -0.28, "standard_error": 0.088, "cells": 122, "mean_from_the_stack_with_no_layer": -0.017}, "r2SCAN": {"vacuum_step_hafnia_less_silica_eV": -1.39, "slab_gap_eV": 3.991, "highest_filled_state_shares": {"Si": 0.01, "O": 0.95, "Hf": 0.0, "C": 0.03, "Ta": 0.01}, "lowest_empty_state_shares": {"Si": 0.0, "O": 0.35, "Hf": 0.2, "C": 0.0, "Ta": 0.45}, "threshold_shift_V": -0.138, "largest_force_left_eV_per_angstrom": 0.578, "dopants": {"C": {"effective_coordination_number": 2.19, "oxygen_bond_angstrom": 1.19, "share_of_its_oxygens_on_Si": 0.11, "share_of_its_oxygens_on_Hf": 0.0}, "Ta": {"effective_coordination_number": 4.63, "oxygen_bond_angstrom": 1.909, "share_of_its_oxygens_on_Si": 0.11, "share_of_its_oxygens_on_Hf": 0.78}}, "Si_O_Si_bridges": 44, "oxygens_on_one_Si": 9, "O_O_bonds": 0}, "structure_from_the_learned_potentials": {"cell_angstrom": [10.5, 10.5, 30.0], "elements": "Si O O O O O O O O O Si O Si O O Si Si Si O O O O Si O O O O O Si O O Si O O O Si Si O O O O O O O O Si O Si O O Si Si Si O Si Si Si Si O O Si O O Si O O O Si O O Si O O O Hf Hf Hf O O Hf Hf O O O O Hf O O O Hf O O Hf O O O Hf O O Hf Hf Hf O Hf O O O O Hf O Hf O O O Hf Hf O O O O Hf O Hf O Hf O O O O Hf O O O O O O O Hf O O O O Hf Hf O O O O O C O O O Ta Ta O O Ta O C C O O O Ta O O O C O", "tags": "10111111100010110000100100100100111111000100100010111111100011001100011121121111111122221112121212122121122122222111212221212212122211211121122211111111111111111111111111", "positions_angstrom": [[6.73, 4.453, 11.622], [1.604, 3.578, 8.546], [8.786, 1.596, 9.731], [0.49, 2.651, 10.59], [7.801, 5.634, 11.913], [8.092, 9.605, 9.637], [7.22, 0.49, 11.667], [5.817, 4.813, 10.304], [5.53, 9.383, 10.455], [5.848, 6.997, 8.909], [1.526, 3.075, 7.013], [8.261, 9.441, 5.282], [8.311, 1.648, 11.304], [1.726, 1.472, 6.948], [9.817, 7.314, 11.85], [0.412, 7.441, 13.017], [8.939, 3.014, 5.928], [4.393, 4.19, 6.955], [9.164, 0.213, 7.405], [5.529, 4.785, 5.897], [4.217, 1.141, 10.284], [5.599, 0.946, 6.11], [9.341, 0.075, 5.787], [3.25, 3.296, 15.337], [7.541, 5.536, 7.466], [2.897, 3.779, 6.349], [3.718, 5.01, 17.452], [0.413, 10.182, 5.525], [8.28, 0.438, 8.725], [1.816, 7.095, 12.269], [4.138, 5.215, 8.188], [7.196, 8.347, 5.914], [1.272, 5.224, 10.539], [7.425, 8.24, 11.731], [0.53, 10.38, 10.092], [0.538, 1.132, 11.169], [1.495, 9.254, 9.388], [4.254, 1.941, 12.809], [1.435, 9.415, 7.765], [3.192, 10.084, 5.877], [8.231, 4.339, 5.225], [9.683, 1.176, 12.084], [5.116, 2.912, 7.651], [6.744, 0.899, 8.44], [8.395, 6.793, 9.661], [7.1, 5.345, 5.907], [7.702, 2.66, 6.952], [7.386, 6.855, 8.41], [2.962, 9.42, 10.031], [7.171, 6.848, 5.226], [1.598, 3.707, 10.126], [4.84, 5.855, 9.501], [3.377, 1.826, 11.481], [7.615, 3.082, 11.538], [4.35, 10.147, 9.699], [8.362, 6.995, 11.274], [7.058, 9.568, 10.903], [1.708, 10.411, 6.509], [7.702, 8.119, 7.443], [9.097, 1.572, 5.136], [4.046, 5.929, 18.832], [4.269, 4.548, 19.787], [4.488, 10.1, 8.106], [6.295, 1.896, 7.249], [1.217, 7.694, 9.741], [0.452, 9.039, 13.484], [5.653, 8.899, 5.932], [4.717, 10.113, 6.497], [10.487, 3.394, 6.439], [2.986, 3.285, 10.856], [2.024, 6.653, 10.708], [3.619, 6.48, 10.382], [4.728, 5.959, 24.864], [1.499, 5.787, 21.084], [6.084, 7.653, 20.46], [6.167, 9.462, 23.337], [2.588, 3.966, 20.828], [1.033, 2.26, 16.803], [0.478, 7.678, 19.597], [7.826, 4.208, 20.732], [5.123, 2.557, 19.133], [8.73, 10.13, 20.111], [6.352, 2.739, 21.038], [9.447, 6.365, 17.825], [2.286, 5.961, 24.812], [0.916, 2.461, 23.332], [9.979, 9.461, 24.863], [5.052, 0.712, 23.046], [6.665, 5.912, 21.24], [4.875, 3.198, 14.139], [2.546, 6.644, 18.813], [10.301, 7.711, 23.049], [9.704, 5.692, 15.892], [5.053, 7.71, 23.05], [0.937, 0.791, 19.301], [10.302, 4.212, 23.048], [10.336, 2.579, 19.43], [2.286, 2.462, 24.805], [0.896, 5.044, 16.885], [8.833, 4.21, 24.441], [6.17, 2.461, 23.342], [2.343, 7.787, 20.642], [9.979, 5.961, 24.863], [10.354, 9.538, 19.392], [3.547, 2.306, 17.943], [5.052, 4.21, 23.049], [2.328, 0.709, 22.85], [6.443, 2.832, 17.611], [0.918, 5.962, 23.337], [2.286, 9.465, 24.81], [3.58, 4.209, 24.438], [7.537, 2.464, 24.819], [7.58, 4.207, 22.856], [8.735, 3.974, 15.801], [2.407, 0.61, 20.726], [0.59, 5.769, 18.896], [7.58, 0.716, 22.857], [8.79, 1.081, 15.453], [7.579, 7.711, 22.856], [4.727, 9.46, 24.861], [3.58, 0.709, 24.435], [4.296, 0.189, 15.513], [6.167, 5.96, 23.339], [8.753, 2.311, 20.596], [3.581, 7.709, 24.439], [7.537, 9.464, 24.81], [6.238, 9.472, 21.266], [2.33, 4.213, 22.851], [4.211, 6.952, 20.466], [8.832, 7.71, 24.439], [9.981, 2.46, 24.861], [10.301, 0.71, 23.045], [7.609, 7.844, 19.131], [5.925, 0.796, 19.289], [4.728, 2.458, 24.864], [3.658, 2.187, 20.683], [0.828, 3.862, 13.673], [7.258, 0.727, 20.699], [7.537, 5.962, 24.812], [0.927, 0.09, 14.975], [1.033, 9.505, 21.24], [2.33, 7.711, 22.855], [0.917, 9.461, 23.336], [8.833, 0.71, 24.44], [1.995, 1.04, 11.894], [5.174, 5.408, 15.212], [9.728, 4.546, 19.901], [6.437, 2.383, 14.976], [5.457, 6.724, 18.394], [5.38, 6.433, 14.693], [10.477, 6.552, 14.291], [1.565, 3.859, 19.049], [7.352, 4.836, 18.859], [2.532, 3.581, 17.008], [10.372, 0.834, 16.417], [10.236, 9.763, 17.393], [3.308, 9.499, 20.118], [7.42, 6.436, 17.919], [5.554, 7.457, 14.205], [5.302, 10.36, 15.978], [1.198, 9.36, 14.556], [5.738, 4.394, 12.864], [2.917, 4.766, 13.241], [6.318, 10.05, 16.447], [7.751, 2.5, 16.335], [9.178, 1.949, 17.804], [1.1, 2.505, 21.218], [1.986, 8.616, 15.078], [1.871, 4.317, 13.474], [7.732, 6.476, 16.075]]}, "structure_after_r2SCAN": {"cell_angstrom": [10.5, 10.5, 30.0], "elements": "Si O O O O O O O O O Si O Si O O Si Si Si O O O O Si O O O O O Si O O Si O O O Si Si O O O O O O O O Si O Si O O Si Si Si O Si Si Si Si O O Si O O Si O O O Si O O Si O O O Hf Hf Hf O O Hf Hf O O O O Hf O O O Hf O O Hf O O O Hf O O Hf Hf Hf O Hf O O O O Hf O Hf O O O Hf Hf O O O O Hf O Hf O Hf O O O O Hf O O O O O O O Hf O O O O Hf Hf O O O O O C O O O Ta Ta O O Ta O C C O O O Ta O O O C O", "tags": "10111111100010110000100100100100111111000100100010111111100011001100011121121111111122221112121212122121122122222111212221212212122211211121122211111111111111111111111111", "positions_angstrom": [[6.72, 4.442, 11.608], [1.604, 3.578, 8.546], [8.8, 1.596, 9.719], [0.509, 2.64, 10.591], [7.752, 5.64, 11.927], [8.099, 9.608, 9.636], [7.233, 0.5, 11.657], [5.79, 4.804, 10.311], [5.537, 9.389, 10.461], [5.848, 6.997, 8.909], [1.526, 3.075, 7.013], [8.261, 9.441, 5.282], [8.33, 1.652, 11.289], [1.726, 1.472, 6.948], [9.802, 7.242, 11.983], [0.476, 7.386, 13.079], [8.939, 3.014, 5.928], [4.393, 4.19, 6.955], [9.164, 0.213, 7.405], [5.529, 4.785, 5.897], [4.198, 1.133, 10.272], [5.599, 0.946, 6.11], [9.341, 0.075, 5.787], [3.764, 3.425, 15.396], [7.541, 5.536, 7.466], [2.897, 3.779, 6.349], [4.281, 4.998, 17.602], [0.413, 10.182, 5.525], [8.28, 0.438, 8.725], [1.837, 7.136, 12.236], [4.138, 5.215, 8.188], [7.196, 8.347, 5.914], [1.28, 5.219, 10.542], [7.453, 8.256, 11.741], [0.541, 10.37, 10.105], [0.558, 1.125, 11.178], [1.494, 9.242, 9.386], [4.3, 1.893, 12.806], [1.435, 9.415, 7.765], [3.192, 10.084, 5.877], [8.231, 4.339, 5.225], [9.694, 1.183, 12.081], [5.116, 2.912, 7.651], [6.744, 0.899, 8.44], [8.386, 6.798, 9.686], [7.1, 5.345, 5.907], [7.702, 2.66, 6.952], [7.386, 6.855, 8.41], [2.966, 9.393, 10.022], [7.171, 6.848, 5.226], [1.613, 3.704, 10.132], [4.836, 5.859, 9.497], [3.39, 1.816, 11.494], [7.63, 3.09, 11.499], [4.348, 10.137, 9.699], [8.369, 6.988, 11.311], [7.068, 9.57, 10.902], [1.708, 10.411, 6.509], [7.702, 8.119, 7.443], [9.097, 1.572, 5.136], [4.613, 5.859, 19.011], [4.848, 4.472, 19.946], [4.488, 10.1, 8.106], [6.295, 1.896, 7.249], [1.197, 7.683, 9.726], [0.466, 8.966, 13.618], [5.653, 8.899, 5.932], [4.717, 10.113, 6.497], [10.487, 3.394, 6.439], [2.992, 3.28, 10.882], [2.022, 6.655, 10.696], [3.614, 6.489, 10.36], [5.383, 5.85, 25.073], [2.097, 5.678, 21.294], [6.675, 7.536, 20.676], [6.822, 9.353, 23.546], [3.19, 3.864, 21.006], [1.792, 2.092, 16.821], [1.037, 7.572, 19.776], [8.416, 4.088, 20.963], [5.794, 2.551, 19.241], [9.292, 10.062, 20.121], [6.955, 2.627, 21.267], [9.964, 6.115, 18.033], [2.941, 5.852, 25.022], [1.571, 2.352, 23.541], [10.634, 9.351, 25.073], [5.707, 0.602, 23.255], [7.256, 5.796, 21.454], [5.214, 2.949, 14.147], [3.108, 6.563, 19.018], [10.956, 7.602, 23.258], [10.201, 5.543, 16.046], [5.708, 7.601, 23.26], [1.57, 0.716, 19.543], [10.957, 4.102, 23.257], [10.926, 2.473, 19.663], [2.941, 2.352, 25.014], [1.456, 4.945, 17.03], [9.488, 4.1, 24.65], [6.825, 2.351, 23.551], [2.918, 7.672, 20.844], [10.634, 5.851, 25.073], [10.988, 9.463, 19.586], [4.235, 2.333, 18.019], [5.707, 4.1, 23.259], [2.983, 0.599, 23.059], [7.021, 2.556, 17.568], [1.572, 5.852, 23.547], [2.941, 9.355, 25.02], [4.235, 4.099, 24.647], [8.192, 2.354, 25.029], [8.235, 4.097, 23.066], [9.306, 3.817, 15.837], [3.051, 0.511, 20.932], [1.147, 5.659, 19.08], [8.235, 0.607, 23.066], [9.242, 0.819, 15.767], [8.234, 7.601, 23.065], [5.382, 9.351, 25.07], [4.235, 0.6, 24.645], [4.662, 0.624, 15.355], [6.822, 5.85, 23.549], [9.351, 2.194, 20.822], [4.236, 7.6, 24.648], [8.192, 9.355, 25.02], [6.882, 9.363, 21.462], [2.985, 4.103, 23.061], [4.789, 6.848, 20.666], [9.486, 7.601, 24.649], [10.636, 2.35, 25.07], [10.956, 0.601, 23.255], [8.228, 7.588, 19.389], [6.526, 0.767, 19.475], [5.383, 2.349, 25.073], [4.266, 2.098, 20.747], [1.05, 3.612, 13.885], [7.852, 0.62, 20.878], [8.192, 5.852, 25.022], [1.252, 0.013, 15.01], [1.636, 9.395, 21.439], [2.984, 7.601, 23.064], [1.572, 9.352, 23.545], [9.488, 0.601, 24.65], [2.008, 1.033, 11.91], [6.001, 4.998, 15.408], [10.286, 4.453, 20.12], [6.98, 2.28, 14.813], [6.036, 6.637, 18.597], [5.994, 6.084, 14.974], [10.732, 6.416, 14.351], [2.14, 3.76, 19.218], [7.746, 4.537, 19.077], [3.108, 3.553, 17.125], [10.964, 0.775, 16.631], [11.021, 9.691, 17.585], [3.914, 9.382, 20.341], [7.967, 6.194, 18.171], [5.968, 7.152, 14.553], [5.5, 10.529, 15.92], [1.399, 9.286, 14.551], [5.761, 4.297, 12.878], [2.912, 4.868, 13.292], [6.346, 9.966, 16.472], [8.22, 2.343, 16.204], [9.954, 1.944, 17.958], [1.745, 2.414, 21.442], [2.263, 8.52, 14.914], [1.983, 4.245, 13.592], [8.251, 6.315, 16.329]]}, "run_times": ["melt and quench of 2 cells with the learned potential PET-MAD, 64 runs (170 atoms): 2,721 to 7,234 s each on 4 vCPUs (AMD EPYC, Intel Xeon).", "r²SCAN relaxation, 125 runs (170 atoms): 143 to 1,451 s each on 16 vCPUs (AMD EPYC, Intel Xeon).", "HSE06 single point, 4 runs (170 atoms): 526 to 774 s each on 16 vCPUs (AMD EPYC, Intel Xeon)."]}